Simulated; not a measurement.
{"formula": "Fe2NiAl4", "space_group": "I4/mmm", "property": "Bader charges", "method": {"name": "r²SCAN, with Bader's analysis of the density", "program": "our DFT code", "known_error": "In our tests on over 100 crystals, our DFT code's and VASP's mean charges of an element differed by 0.01 e in the median, and by about 0.3 e at most, in perchlorates, where our DFT code's match a calculation with all the electrons."}, "notes": ["A Bader charge is not an oxidation state: in a salt it's usually smaller, and in an alloy it also counts how the atoms share the space.", "Our own script averages the atoms' charges, and gives any maximum of the density on a bond between two like atoms of a non-metal or metalloid to those atoms.", "Electrons between the atoms, as in an electride, count as an atom's unless the density has a maximum there.", "The remaining notes are on the crystal's structure and ground state.", "r²SCAN puts the magnetic metals Cr, Fe and Co too low in energy beside many of their compounds, so one that has been made can seem unstable, most of all where that element is among its competing phases.", "r²SCAN can give a metal moments that are too large, or that the real one lacks, and can choose the wrong order."], "structure": {"cell": {"a": 5.767, "c": 5.691}, "sites": [["Fe", "4c", 0, 0.5, 0], ["Ni", "2a", 0, 0, 0], ["Al", "8f", 0.25, 0.25, 0.25]], "relaxed_in": "r²SCAN", "starting_structure": "a calculated one from the Alexandria database"}, "values": {"mean_charges_e": {"Fe": -2.07, "Ni": -1.84, "Al": 1.5}, "mean_basin_volumes_Å3": {"Fe": 21.0, "Ni": 19.2, "Al": 8.3}}, "ground_state": {"method": "r²SCAN", "program": "our DFT code", "energy_above_hull_meV_per_atom": 77, "magnetic_order": "antiferromagnetic"}, "run_times": {"this_property": ["Our DFT code, r²SCAN single point with Bader charges (7 atoms, 864 k-points, spin-polarised): 23 s on 16 vCPUs (AMD EPYC)."]}}